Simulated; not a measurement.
{"formula": "BaCaZr2O6", "space_group": "Cmmm", "property": "relaxed structure and formation energy", "method": {"name": "r²SCAN", "program": "dft", "known_error": "On oxides and halides in our tests, it missed measured formation enthalpies by 0.07 eV per atom and volumes by 1% on average. Its competing phases and elements may have used any of our builds. Put on one zero, their energies agreed within 0.13 meV per atom in nine of ten, but about one magnetic run in fifty ended in another state."}, "notes": ["A learned potential took the relaxation's first steps, and DFT finished it. No distortion of lower symmetry was looked for, except any that an order of spins or orbitals brings, so the crystal may be unstable against one.", "The hull is built from a list of measured and predicted phases of these elements, in the same method. Most of those were relaxed by a learned potential and then loosely by DFT, which in a few left the potential's cell as it was.", "In our tests the cohesive energies of 22 transition metals missed by 0.4 eV per atom on average, and a compound carries its elements' errors in proportion.", "A label such as O1 counts that element's sites, in the structure's order.", "The formation energy is relative to bcc Ba, fcc Ca, ω-Zr (lower in r²SCAN than its usual form) and O₂ molecules.", "The relaxed crystal is itself among the listed phases, one from the Materials Project.", "The gap in r²SCAN is typically 20 to 30% too narrow, by our tests."], "structure": {"cell": {"a": 8.157, "b": 8.289, "c": 4.185}, "sites": [["Ba", "2a", 0, 0, 0], ["Ca", "2b", 0.5, 0, 0], ["Zr", "4f", 0.25, 0.25, 0.5], ["O", "4e", 0.25, 0.25, 0], ["O", "4h", 0.3061, 0, 0.5], ["O", "4j", 0, 0.2041, 0.5]], "relaxed_in": "r²SCAN", "before_relaxation": {"source": "a calculated one from the Materials Project", "space_group": "Cmmm", "cell": {"a": 8.267, "b": 8.386, "c": 4.234}, "sites": [["Ba", "2a", 0, 0, 0], ["Ca", "2b", 0.5, 0, 0], ["Zr", "4f", 0.25, 0.25, 0.5], ["O", "4e", 0.25, 0.25, 0], ["O", "4h", 0.3074, 0, 0.5], ["O", "4j", 0, 0.2047, 0.5]]}}, "values": {"formation_energy_eV_per_atom": -3.515, "energy_above_hull_meV_per_atom": 80, "cohesive_energy_eV_per_atom": 6.77, "band_gap_eV": 3.71, "gap_is_direct": false, "least_direct_gap_eV": 3.89, "density_g_per_cm3": 5.35, "volume_Å3_per_atom": 14.15, "magnetic_order": "none", "dimensions_of_bonding": 3, "is_polar": false, "nearest_neighbours_Å": {"Zr–O": 2.07, "Ca–O": 2.62, "Ba–O": 2.69}, "neighbours": {"Ba": "12 O (4 at 2.69, 4 at 2.91 and 4 at 3.26 Å) [distorted BaO₁₂ cuboctahedron]", "Ca": "12 O (4 at 2.62, 4 at 2.91 and 4 at 3.22 Å) [distorted CaO₁₂ cuboctahedron]", "Zr": "6 O (2 at 2.07, 2 at 2.09 and 2 at 2.12 Å) [ZrO₆ octahedron]", "O1": "2 Zr at 2.09 Å (180° apart), 2 Ba at 2.91 Å and 2 Ca at 2.91 Å", "O2": "2 Zr at 2.12 Å (155° apart), 2 Ca at 2.62 Å and 2 Ba at 3.26 Å", "O3": "2 Zr at 2.07 Å (159° apart), 2 Ba at 2.69 Å and 2 Ca at 3.22 Å"}, "shortest_distances_of_other_pairs_Å": {"Ba–Zr": 3.58, "Ca–Zr": 3.58}, "lowest_mixture_of_other_formulas": [{"formula": "BaZrO3", "space_group": "Pm-3m", "share_of_atoms": 0.5, "formation_energy_eV_per_atom": -3.596, "structure_is_from": "the Materials Project"}, {"formula": "CaZrO3", "space_group": "Pnma", "share_of_atoms": 0.5, "formation_energy_eV_per_atom": -3.595, "structure_is_from": "the Materials Project"}], "energy_above_that_mixture_meV_per_atom": 80}, "notes_on_the_results": {"notes": ["Through its 12 O, Ba shares faces with 2 Ba, 4 Ca and 8 Zr, and corners with 4 Ba and 8 Ca. Through its 12 O, Ca shares faces with 4 Ba, 2 Ca and 8 Zr, and corners with 8 Ba and 4 Ca. Through its 6 O, Zr shares faces with 4 Ba and 4 Ca, and corners with 6 Zr (Zr–O–Zr 155 to 180°).", "Another structure of this formula, one from the Materials Project in space group Imm2, lies 35 meV per atom below the crystal. That structure has a formation energy of −3.551 eV per atom and 14.0 Å³ per atom, and is listed with 10 atoms in its primitive cell. On its own mesh of k-points, that structure's gap is 4.3 eV in r²SCAN.", "No moments survive from a start with parallel spins.", "The band gap is indirect, from the zone-boundary point k = (0, 0, 0.5) to Γ. The least direct gap lies at Γ. Here k is in the reciprocal axes of the conventional cell."]}, "run_times": {"relaxation_and_ground_state": ["The learned potential PET-MAD, first guess at the structure, which DFT may not use (10 atoms): 12 s on 4 vCPUs (AMD EPYC).", "r²SCAN single point, 2 runs (10 atoms): 12 s (64 k-points, spin-polarised) and 26 s (300 k-points) on 4 vCPUs (Intel Xeon).", "r²SCAN relaxation (10 atoms, 64 k-points, 4 steps): 15 s on 4 vCPUs (Intel Xeon).", "r²SCAN single point with band energies, 4 runs (10 atoms, 64 k-points): from 11 s (bands at 10 k-points) to 24 s (bands at 94 k-points) on 4 vCPUs (Intel Xeon), summing to 64 s.", "Together these used 8.6 vCPU-minutes."]}}